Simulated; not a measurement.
{"formula": "Sc3ZnAl3", "space_group": "Imm2", "property": "magnetic ground state among collinear orders", "method": {"name": "r²SCAN", "program": "dft", "known_error": "On metals with no moment on V to Ni or in an f shell in our tests, it told rightly whether a magnet has a net moment or is an antiferromagnet in 4 of 7, gave moments to 7 of 18 that have no magnetic order, and made weak magnets' moments several times too large. Its competing phases and elements may have used any of our builds. Put on one zero, their energies agreed within 0.13 meV per atom in nine of ten, but about one magnetic run in fifty ended in another state."}, "notes": ["The moments are spins alone, and a site's is that within a sphere whose radius is about 0.4 of its atom's shortest bond.", "A label such as Sc1 counts that element's sites, in the structure's order.", "The polarisation is averaged over about 0.1 eV."], "caution": "Some of these results are doubtful; see the notes after them.", "structure": {"cell": {"a": 3.279, "b": 4.355, "c": 18.683}, "sites": [["Sc", "2a", 0, 0, 0], ["Sc", "2a", 0, 0, 0.3975], ["Sc", "2b", 0, 0.5, 0.198], ["Zn", "2b", 0, 0.5, 0.6298], ["Al", "2a", 0, 0, 0.5585], ["Al", "2a", 0, 0, 0.8396], ["Al", "2b", 0, 0.5, 0.7635]], "relaxed_in": "r²SCAN", "starting_structure": "a calculated one from the Alexandria database"}, "values": {"magnetic_order": "ferromagnetic", "kind_of_order_is_decided_in_this_method": false, "net_moment_μB_per_formula_unit": 0.89, "magnetisation_T": 0.078, "site_moments_μB": {"Sc1": 0.24, "Sc2": 0.2, "Sc3": 0.05}, "spin_polarisation_at_fermi_level_percent": 16, "list_of_orders": [{"order": "parallel spins", "energy_meV_per_magnetic_atom": 0}, {"order": "spins opposed in all of the Sc1–Sc2 pairs at 7.43 Å", "energy_meV_per_magnetic_atom": 0.9}, {"order": "no moments", "energy_meV_per_magnetic_atom": 16.6}]}, "ground_state": {"method": "r²SCAN", "program": "dft", "energy_above_hull_meV_per_atom": 29}, "notes_on_the_results": {"notes": ["By their coarse meshes of k-points, the list's energies can be several meV off.", "The magnetic order is undecided, since the lowest states are too close to rank with confidence. One of them has opposed spins and no net moment, and the values are for another. DFT often gives a metal weak moments that the real one lacks, so this one's may not be real.", "No state is clearly lower than this one, of those found from 12 collinear starts. The list's distances and energies, per magnetic atom, are from rougher runs with fewer k-points, on the structure relaxed from parallel spins. With the full k-points, and relaxed only where that promised a gain, the best other state lies 1.0 meV per magnetic atom higher. One rougher run, whose opposed spins are slight within the atomic spheres, ended 4.0 meV per magnetic atom above parallel spins, and isn't counted among the other states. The atoms that count as magnetic here are 2/3 of the Sc."]}}